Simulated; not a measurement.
{"formula": "La4RuSn3", "space_group": "Pmm2", "property": "electric field gradients and quadrupole couplings", "method": {"name": "r²SCAN", "program": "dft", "known_error": "In our tests on 74 crystals, none a known magnet or with a U, 83 quadrupole couplings lay typically 10% from the measured ones, but small ones can be far off, and in four salts with nearly degenerate d orbitals Fe's Mössbauer splittings were mostly 1.6 to 3 times too large."}, "notes": ["The gradients are for atoms at rest. Vzz is the tensor's principal value of largest size. A coupling is the size of eQVzz/h, for the isotope's tabulated quadrupole moment Q (Stone, IAEA, INDC(NDS)-0833, 2021). A site's number counts its element's sites in the structure's order.", "Spin–orbit coupling is left out, which can move the gradients at and beside Sn. In our tests it moved some heavy elements' by next to nothing, and Bi's in Bi₂Se₃ by over half.", "The gradients are those of the magnetic state, whose order, uneven filling of the orbitals or slight distortion can give a site a gradient or an asymmetry that the structure's symmetry forbids. Where it makes a site's atoms differ, the largest is given. An NQR line leaves out the hyperfine field of that order, which would split it."], "caution": "Some of these results are doubtful; see the notes after them.", "structure": {"cell": {"a": 4.479, "b": 4.744, "c": 11.4}, "sites": [["La", "1a", 0, 0, 0], ["La", "1b", 0, 0.5, 0.4304], ["La", "1c", 0.5, 0, 0.6664], ["La", "1d", 0.5, 0.5, 0.1712], ["Ru", "1a", 0, 0, 0.202], ["Sn", "1b", 0, 0.5, 0.7223], ["Sn", "1c", 0.5, 0, 0.3667], ["Sn", "1d", 0.5, 0.5, 0.8914]], "relaxed_in": "r²SCAN", "starting_structure": "a calculated one from the Alexandria database"}, "values": {"sites": {"La1": {"Vzz_1e21_V_per_m2": 25.7, "asymmetry": 0.27, "Vzz_axis": "along c (towards a neighbouring Ru)", "isotope": "139La", "quadrupole_coupling_size_MHz": 128, "highest_NQR_line_MHz": 27.2}, "La2": {"Vzz_1e21_V_per_m2": 6.14, "asymmetry": 0.16, "Vzz_axis": "along c (towards a neighbouring Sn)", "isotope": "139La", "quadrupole_coupling_size_MHz": 30.6, "highest_NQR_line_MHz": 6.54}, "La3": {"Vzz_1e21_V_per_m2": -2.82, "asymmetry": 0.28, "Vzz_axis": "along a", "isotope": "139La", "quadrupole_coupling_size_MHz": 14.1, "highest_NQR_line_MHz": 2.99}, "La4": {"Vzz_1e21_V_per_m2": -7.87, "asymmetry": 0.81, "Vzz_axis": "along b", "isotope": "139La", "quadrupole_coupling_size_MHz": 39.2, "highest_NQR_line_MHz": 7.8}, "Ru": {"Vzz_1e21_V_per_m2": -15.0, "asymmetry": 0.64, "isotope": "101Ru", "quadrupole_coupling_size_MHz": 167, "highest_NQR_line_MHz": 46.9}, "Sn1": {"Vzz_1e21_V_per_m2": -17.2, "asymmetry": 0.1}, "Sn2": {"Vzz_1e21_V_per_m2": -10.1, "asymmetry": 0.69}, "Sn3": {"Vzz_1e21_V_per_m2": 13.4, "asymmetry": 0.82}}}, "ground_state": {"method": "r²SCAN", "program": "dft", "energy_above_hull_meV_per_atom": 86, "magnetic_order": "ferromagnetic"}, "notes_on_the_results": {"notes": ["At Ru, Sn1, Sn2 and Sn3, a coarser mesh of k-points may change the gradient by up to a quarter, or by 0.04 × 10²¹ V/m² where it is small.", "Where the asymmetry is near 1, Vzz's sign and axis say little.", "The remaining notes are on the crystal's structure and ground state.", "DFT often gives a metal weak moments that the real one lacks, so this one's may not be real."]}, "run_times": {"this_property": ["r²SCAN single point with electric field gradients, 2 runs (8 atoms, spin-polarised): 98 s (792 k-points) and 2.5 min (1,560 k-points) on 16 vCPUs (AMD EPYC)."]}}